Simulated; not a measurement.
{"formula": "Ti2Ta2NbB6", "space_group": "Cmmm", "property": "electric field gradients and quadrupole couplings", "method": {"name": "r²SCAN", "program": "dft", "known_error": "In our tests on 74 crystals, 83 quadrupole couplings of various elements lay typically 10% from the measured ones, and within 25% four times in five, though small ones can be far off."}, "notes": ["The gradients are for atoms at rest. Vzz is the tensor's principal value of largest size. A coupling is the size of eQVzz/h, for the isotope's tabulated quadrupole moment Q (Stone, IAEA, INDC(NDS)-0833, 2021). A site's number counts its element's sites in the structure's order.", "Spin–orbit coupling is left out, which can move the gradients at and beside Ta. In our tests it moved some heavy elements' by next to nothing, and Bi's in Bi₂Se₃ by over half."], "caution": "Some of these results are doubtful; see the notes after them.", "structure": {"cell": {"a": 3.095, "b": 22.518, "c": 3.276}, "sites": [["Ti", "4i", 0, 0.3863, 0], ["Ta", "4j", 0, 0.1931, 0.5], ["Nb", "2a", 0, 0, 0], ["B", "4i", 0, 0.2727, 0], ["B", "4j", 0, 0.0824, 0.5], ["B", "4j", 0, 0.4595, 0.5]], "relaxed_in": "r²SCAN", "starting_structure": "a calculated one from the Open Quantum Materials Database"}, "values": {"sites": {"Ti": {"Vzz_1e21_V_per_m2": -1.11, "asymmetry": 0.72, "isotope": "49Ti", "quadrupole_coupling_size_MHz": 6.64, "highest_NQR_line_MHz": 1.34}, "Ta": {"Vzz_1e21_V_per_m2": 8.58, "asymmetry": 0.44, "isotope": "181Ta", "quadrupole_coupling_size_MHz": 657, "highest_NQR_line_MHz": 138}, "Nb": {"Vzz_1e21_V_per_m2": 5.67, "asymmetry": 0.59, "isotope": "93Nb", "quadrupole_coupling_size_MHz": 43.9, "highest_NQR_line_MHz": 7.11}, "B1": {"Vzz_1e21_V_per_m2": -0.3, "asymmetry": 0.46, "Vzz_axis": "along c", "isotope": "11B", "quadrupole_coupling_size_MHz": 0.298, "highest_NQR_line_MHz": 0.154}, "B2": {"Vzz_1e21_V_per_m2": -0.05, "asymmetry": 0.68, "Vzz_axis": "along c", "isotope": "11B", "quadrupole_coupling_size_MHz": 0.047, "highest_NQR_line_MHz": 0.025}, "B3": {"Vzz_1e21_V_per_m2": 0.07, "asymmetry": 0.29, "Vzz_axis": "along a", "isotope": "11B", "quadrupole_coupling_size_MHz": 0.068, "highest_NQR_line_MHz": 0.035}}}, "ground_state": {"method": "r²SCAN", "program": "dft", "energy_above_hull_meV_per_atom": 18, "magnetic_order": "none"}, "notes_on_the_results": {"notes": ["By Löwdin's projections, B1's p orbital along the axis of Vzz holds 0.95 electrons, and the two across it 0.88 each on average; B2's p orbital along the axis of Vzz holds 0.93 electrons, and the two across it 0.89 each on average; B3's p orbital along the axis of Vzz holds 0.85 electrons, and the two across it 0.89 each on average. These counts move charge from anions to cations, so they compare only between sites with like neighbours, and to about 0.03 electron. In our tests an imbalance of under 0.2 electron followed the gradient poorly.", "At Ti, Ta and Nb, a coarser mesh of k-points may change the gradient by up to a quarter, or by 0.04 × 10²¹ V/m² where it is small."]}, "run_times": {"this_property": ["r²SCAN single point with electric field gradients, 2 runs (11 atoms): 9 s (960 k-points) and 14 s (2,375 k-points) on 16 vCPUs (AMD EPYC).", "r²SCAN single point (11 atoms, 960 k-points): 8 s on 16 vCPUs (AMD EPYC).", "Together these used 8.3 vCPU-minutes."]}}